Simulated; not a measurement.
{"material": "amorphous InGaZnO₄", "defect": "O vacancy", "method": "These results are calculated by density functional theory, in the hybrid HSE06 unless a key names another functional. The film is modelled by 6 periodic cells, with no surface, which were chosen from 8 for a low energy and a wide gap. First the learned potential PET-MAD-S 1.6 quenched them from the melt at about 60 K/ps, with springs to keep hot anions from pairing. r²SCAN then aged each by keeping whichever of over 100 local disturbances lowered it, and r²SCAN+rVV10 relaxed it to zero stress. Plain r²SCAN then relaxed its atoms once more. Each site is a random O atom of a cell. The film only relaxes about the defect, and isn't melted or annealed with it. The search can move the defect by a bond or more, and to another place at each charge. Our plane-wave PAW DFT code relaxed each charge at fixed volume and spin, first in r²SCAN (500 eV) from distorted starts and from the neighbouring charges' structures, and then in HSE06 (450 eV) from the best of those, at the k-point (¼, ¼, ¼), with Γ too for the band edges. Spin–orbit coupling and zero-point motion are left out. Charged cells have Kumagai and Oba's correction, and vertical levels that of Gake et al., both in our own code, with the film's dielectric constants from perturbation theory in r²SCAN, at Γ in one to three of its cells.", "known_error": "In our tests, mostly on vacancies, H and main-group guests in oxides and nitrides, a site's thermodynamic level in HSE06 moved by 0.05 eV in VASP at the same structures (root mean square), by 0.2 in a cell four times as large, and by 0.2 with 60% more starts, which moved a mean of six sites by 0.1. Most hardly moved, and a few by 1 eV or more. Those starts moved HSE06's vertical levels by 0.4 eV, and formation energies in both HSE06 and r²SCAN by 0.2, apart from two sites in Si₃N₄. Where we compared them, HSE06's gaps of such cells lay from about 1.5 eV under measured ones (SiO₂ and AlN) to about 1 over (Nb₂O₅), so whether a level near an edge is in a real film's gap isn't settled.", "check_against_measurements": "In HSE06, eleven vertical levels in amorphous oxides were 0.9 eV from measured absorption, photoemission and detrapping energies (root mean square), which misses our bar of 0.6, though an absorption also has the attraction that these leave out. The error in a change was 1.2 eV, against 2.1 for predicting none. HSE06's thermodynamic levels in two silicate glasses failed against redox potentials in melts: under 80% of pairs were in order, and changes were worse than predicting none. A melt compensates each charge and these cells don't, and the errors follow the defect's charge, by about 1 eV for each unit.", "definitions": "A level is the Fermi level at which two relaxed charges are equal in energy, whatever barrier lies between them. A vertical level keeps the atoms of its first charge, and has no attraction between electron and hole. Each method's edges are its own highest filled and lowest empty levels of the same cell with nothing added. They can be tail states, and they and the film's own traps can lie on the miscoordinated atoms that a fast quench leaves. U is the level at which a charge gains an electron less that at which it loses one. It is given only at sites where every carrier is on or beside the defect, so its mean needn't be the difference of the mean levels. A carrier counts as spread if under about half of it lies in a sphere of 15 atoms' volume. So small a cell can't hold a shallow, hydrogen-like state. A state with no unpaired electron is spin-restricted. Each method has its own state of each charge, which is the lowest that it found, except that one with a spread carrier has to be 0.7 eV lower to count, and one with a carrier trapped elsewhere 0.5 eV. Charges that weren't tried can be lower, as the film itself can trap further carriers. A bond is any contact within 0.45 Å of the covalent radii's sum that no third atom bridges at over 80°. Formation energies have the Fermi level at the method's own valence edge, and exchange atoms with O₂ molecules. They leave out what the glass itself gained, where undoing the defect shows a gain. That as first relaxed is of the vacancy where it was made, with no search. An atom's spin or share is that in its Voronoi cell.", "charges_tried": ["+2", "+1", "0", "−1", "−2"], "site": "9 of 12", "place_angstrom": [7.86, 10.2, 0.2], "bonds_of_the_O_that_was_there_in_r2scan": "Ga at 1.86, Zn at 1.96, Zn at 1.98, Zn at 2.06 Å", "the_host_cells_atoms_by_number_of_bonds_in_r2scan": {"Ga": {"4": 9, "5": 6}, "In": {"5": 5, "6": 10}, "O": {"3": 24, "4": 36}, "Zn": {"4": 10, "5": 5}}, "structure_before_relaxing_made_from_the_r2scan_host": {"lattice_angstrom": [[11.193, -0.262, -0.136], [-0.263, 10.803, -0.078], [-0.131, -0.079, 10.673]], "positions_angstrom": {"Ga1": [0.13, 7.38, 0.63], "Ga2": [2.57, 9.74, 6.59], "Ga3": [3.86, 1.04, 4.49], "Ga4": [5.54, 6.13, 0.78], "Ga5": [6.96, 1.76, 7.5], "Ga6": [9.32, 9.32, 11.38], "Ga7": [7.17, 3.53, 2.09], "Ga8": [4.3, 9.15, 3.38], "Ga9": [9.48, 0.46, 6.67], "Ga10": [1.56, 3.1, 3.45], "Ga11": [9.74, 8.74, 3.86], "Ga12": [3.21, 8.13, 0.65], "Ga13": [6.94, 7.1, 3.56], "Ga14": [5.36, 2.3, 10.32], "Ga15": [8.97, 8.47, 6.85], "In16": [2.09, 1.77, 6.79], "In17": [7.76, 2.2, 4.61], "In18": [4.68, 3.79, 7.03], "In19": [1.55, 6.71, 3.29], "In20": [4.29, 6.9, 5.77], "In21": [10.52, 3.91, 1.05], "In22": [4.56, 4.21, 3.6], "In23": [0.8, 10.43, 9.0], "In24": [10.08, 5.67, 8.34], "In25": [3.47, 1.12, 1.37], "In26": [7.38, 5.16, 6.05], "In27": [1.71, 4.87, 6.41], "In28": [4.36, 10.01, 8.98], "In29": [6.05, 9.75, 5.97], "In30": [10.47, 2.58, 8.89], "O31": [6.67, 5.79, 10.16], "O32": [5.87, 8.57, 9.52], "O33": [6.16, 5.68, 4.44], "O34": [0.9, 1.2, 2.87], "O35": [2.98, 0.22, 8.07], "O36": [9.38, 7.53, 10.98], "O37": [10.04, 7.03, 6.79], "O38": [8.85, 4.21, 4.88], "O39": [2.71, 8.86, 9.72], "O40": [5.22, -0.16, 4.45], "O41": [5.42, 5.82, 7.2], "O42": [2.51, 4.77, 2.8], "O43": [8.6, 4.72, 1.95], "O44": [3.66, 4.84, 5.39], "O45": [9.15, 9.92, 8.02], "O46": [8.77, 7.16, 3.83], "O47": [5.62, 4.69, 1.85], "O48": [3.22, 7.77, 4.12], "O49": [0.42, 6.83, 9.6], "O50": [-0.2, 3.56, 3.12], "O51": [3.35, 2.34, 3.22], "O52": [8.77, 1.85, 7.92], "O53": [-0.13, 6.12, 1.99], "O54": [9.45, 4.27, 9.84], "O55": [0.45, 5.91, 4.91], "O56": [8.03, 5.49, 7.95], "O57": [9.86, 1.55, 5.19], "O58": [4.2, 8.91, 6.79], "O59": [9.37, 9.59, 5.44], "O60": [5.9, 2.95, 8.68], "O61": [3.92, 3.08, 0.32], "O62": [7.15, 2.77, 0.35], "O63": [11.04, 4.04, 7.35], "O64": [5.83, 8.32, 4.36], "O65": [7.58, 0.6, 5.98], "O66": [0.3, 1.29, 7.91], "O67": [6.65, 3.17, 6.26], "O68": [9.58, 9.92, 2.47], "O69": [3.78, 6.37, 0.36], "O70": [10.19, 1.86, 0.18], "O71": [6.25, 0.13, 8.1], "O72": [2.97, 10.47, 2.74], "O73": [1.63, 8.0, 1.54], "O74": [8.46, 1.89, 2.61], "O75": [1.28, 3.08, 5.32], "O76": [-0.26, 9.97, 10.75], "O77": [1.03, 9.05, 7.35], "O78": [1.89, 1.07, 10.51], "O79": [2.33, 6.77, 6.89], "O80": [4.07, 2.02, 6.03], "O81": [2.71, 3.54, 7.93], "O82": [0.37, 8.59, 4.12], "O83": [4.63, 8.82, 1.57], "O84": [7.16, 8.22, 7.02], "O85": [6.14, 2.79, 3.45], "O86": [6.78, 7.31, 1.72], "O87": [5.08, 0.62, 0.07], "O88": [1.14, 3.99, 0.0], "O89": [2.34, 0.1, 5.33], "Zn90": [9.83, 5.36, 3.58], "Zn91": [2.28, 2.82, 9.67], "Zn92": [7.39, 9.79, 8.87], "Zn93": [10.49, 3.36, 5.53], "Zn94": [0.44, 1.03, 1.0], "Zn95": [2.74, 4.76, 0.84], "Zn96": [8.29, 6.26, 0.84], "Zn97": [6.44, 6.92, 8.48], "Zn98": [6.34, 9.05, 0.74], "Zn99": [7.48, 4.16, 9.4], "Zn100": [1.2, 10.24, 3.52], "Zn101": [8.39, 1.27, 0.77], "Zn102": [10.22, 1.29, 3.25], "Zn103": [0.48, 7.66, 5.94], "Zn104": [1.86, 7.53, 8.55]}}, "gap_in_hse06_ev": 2.7, "gap_in_r2scan_ev": 1.5, "levels": [{"charges": "+2/+1", "above_valence_edge_in_hse06_ev": 3.47, "below_conduction_edge_in_hse06_ev": -0.77, "above_valence_edge_in_r2scan_ev": 2.55, "notes_on_hse06": ["Here it lies above the conduction edge, so charge +1 is at best metastable."]}, {"charges": "+1/0", "above_valence_edge_in_hse06_ev": 2.32, "below_conduction_edge_in_hse06_ev": 0.38, "above_valence_edge_in_r2scan_ev": 1.55, "notes_on_hse06": ["Here neither charge is the lowest anywhere in the gap."]}, {"charges": "0/−1", "above_valence_edge_in_hse06_ev": null, "below_conduction_edge_in_hse06_ev": null, "notes_on_hse06": ["Here there is no value, as a carrier is spread over the cell at charge −1."]}, {"charges": "−1/−2", "above_valence_edge_in_hse06_ev": null, "below_conduction_edge_in_hse06_ev": null, "notes_on_hse06": ["Here there is no value, as a carrier is spread over the cell at charge −1 and −2."]}, {"charges": "+2/0", "above_valence_edge_in_hse06_ev": 2.9, "below_conduction_edge_in_hse06_ev": -0.2, "above_valence_edge_in_r2scan_ev": 2.05, "notes_on_hse06": ["Here it lies above the conduction edge, so charge 0 is at best metastable."]}], "vertical_levels": [{"from_charge": "+1", "to_charge": "+2", "above_valence_edge_in_hse06_ev": 1.24, "below_conduction_edge_in_hse06_ev": 1.46}, {"from_charge": "+1", "to_charge": "0", "above_valence_edge_in_hse06_ev": 3.08, "below_conduction_edge_in_hse06_ev": -0.38, "notes_on_hse06": ["Here it lies within the conduction band."]}, {"from_charge": "0", "to_charge": "+1", "above_valence_edge_in_hse06_ev": 1.18, "below_conduction_edge_in_hse06_ev": 1.53}], "u_by_charge_in_hse06_ev": {"+1": -1.15}, "neutral_formation_energy_as_first_relaxed_in_hse06_ev": 4.18, "neutral_formation_energy_as_first_relaxed_in_r2scan_ev": 4.29, "states_in_hse06": [{"charge": "+2", "unpaired_electrons": 0, "lowest_of_the_charges_tried_at_fermi_levels": "throughout the gap", "formation_energy_in_hse06_ev": -2.88, "formation_energy_in_r2scan_ev": -0.79, "correction_included_in_hse06_ev": 0.25, "O_atoms_that_moved_over_1.2_angstrom_and_may_have_moved_the_defect": 3, "unpaired_electrons_tried_in_either_method": [0], "starts": {"HSE06": 1, "r²SCAN": 10}, "largest_force_ev_per_angstrom": 0.023, "relaxed_positions_of_atoms_that_moved_over_0.15_angstrom": {"Ga1": [0.14, 7.24, 0.75], "Ga6": [9.34, 9.19, 10.48], "Ga9": [9.61, 0.59, 6.55], "Ga10": [1.81, 3.29, 3.51], "Ga11": [9.88, 8.88, 4.1], "Ga15": [8.98, 8.39, 7.05], "In22": [4.71, 4.26, 3.63], "O34": [-0.46, -0.31, 3.19], "O36": [9.46, 7.49, 11.12], "O38": [8.84, 4.36, 4.79], "O45": [9.1, 9.34, 8.64], "O46": [8.76, 7.43, 3.82], "O50": [0.43, 2.59, 2.5], "O52": [8.78, 1.58, 7.96], "O53": [-0.09, 5.93, 2.11], "O55": [0.46, 5.68, 4.95], "O57": [9.88, 1.8, 5.19], "O59": [9.53, 9.65, 5.79], "O66": [0.21, 1.19, 7.83], "O68": [7.9, 10.15, 0.3], "O72": [2.82, 10.53, 2.71], "O74": [8.59, 1.97, 2.61], "O82": [0.39, 8.37, 4.32], "Zn90": [9.66, 5.62, 3.51], "Zn92": [7.2, 9.73, 8.82], "Zn93": [10.5, 3.66, 5.51], "Zn100": [1.17, 9.99, 3.49], "Zn103": [0.52, 7.51, 6.09]}}, {"charge": "+1", "unpaired_electrons": 1, "carriers": "on or beside the defect", "formation_energy_in_hse06_ev": 0.6, "formation_energy_in_r2scan_ev": 1.76, "correction_included_in_hse06_ev": 0.05, "O_atoms_that_moved_over_1.2_angstrom_and_may_have_moved_the_defect": 4, "shortest_new_or_shortened_unbridged_contacts_between_the_films_cations": ["In25–Zn94 at 2.80 Å"], "atoms_with_most_spin": [{"atom": "In25", "spin": 0.32, "from_where_the_vacancy_was_made_angstrom": 5.2, "bonds": "O at 2.13, O at 2.13, O at 2.25, O at 2.30, Zn at 2.80 Å"}, {"atom": "Zn94", "spin": 0.15, "from_where_the_vacancy_was_made_angstrom": 4.0, "bonds": "O at 1.96, O at 1.99, O at 2.00, O at 2.13, In at 2.80 Å"}], "other_minima": [{"uncorrected_energy_over_this_in_hse06_ev": -0.48, "unpaired_electrons": 1, "carriers": "some spread over the cell"}], "unpaired_electrons_tried_in_either_method": [1], "starts": {"HSE06": 2, "r²SCAN": 22}, "largest_force_ev_per_angstrom": 0.014, "relaxed_positions_of_atoms_that_moved_over_0.15_angstrom": {"Ga1": [0.18, 7.15, 0.72], "Ga6": [9.44, 9.23, 10.52], "Ga9": [9.59, 0.58, 6.43], "Ga10": [1.8, 3.29, 3.5], "Ga11": [9.86, 8.86, 4.06], "Ga15": [9.0, 8.38, 7.07], "In22": [4.7, 4.27, 3.65], "In23": [0.67, 10.52, 8.84], "In25": [3.3, 1.13, 1.32], "In30": [10.46, 2.36, 8.85], "O34": [-0.5, -0.32, 3.18], "O36": [9.53, 7.54, 11.21], "O38": [8.86, 4.36, 4.81], "O42": [2.63, 4.87, 2.91], "O45": [9.19, 9.33, 8.66], "O46": [8.75, 7.4, 3.82], "O50": [0.41, 2.66, 2.49], "O52": [8.78, 1.54, 7.93], "O53": [-0.14, 5.96, 2.16], "O54": [9.47, 4.14, 9.78], "O55": [0.46, 5.71, 4.96], "O57": [9.81, 1.79, 5.06], "O59": [9.42, 9.6, 5.73], "O66": [0.1, 1.07, 7.43], "O68": [7.93, 10.12, 0.29], "O73": [1.66, 7.84, 1.59], "O76": [-0.07, 10.14, 10.75], "O78": [1.08, 1.7, 9.74], "O82": [0.39, 8.39, 4.3], "O87": [4.92, 0.64, 0.01], "O88": [1.2, 4.45, 0.14], "Zn90": [9.66, 5.6, 3.52], "Zn91": [2.16, 3.29, 9.63], "Zn92": [7.24, 9.72, 8.85], "Zn93": [10.5, 3.58, 5.51], "Zn94": [0.54, 1.26, 0.88], "Zn95": [2.88, 4.85, 0.96], "Zn100": [1.14, 10.05, 3.5], "Zn103": [0.49, 7.51, 6.07]}}, {"charge": "0", "unpaired_electrons": 0, "carriers": "on or beside the defect", "formation_energy_in_hse06_ev": 2.92, "formation_energy_in_r2scan_ev": 3.31, "O_atoms_that_moved_over_1.2_angstrom_and_may_have_moved_the_defect": 3, "shortest_new_or_shortened_unbridged_contacts_between_the_films_cations": ["In25–Zn94 at 2.53 Å"], "other_minima": [{"uncorrected_energy_over_this_in_hse06_ev": 1.26, "unpaired_electrons": 0}], "unpaired_electrons_tried_in_either_method": [0, 2], "starts": {"HSE06": 2, "r²SCAN": 33}, "largest_force_ev_per_angstrom": 0.019, "relaxed_positions_of_atoms_that_moved_over_0.15_angstrom": {"Ga1": [0.18, 7.22, 0.69], "Ga6": [9.4, 9.22, 10.43], "Ga9": [9.55, 0.55, 6.39], "Ga10": [1.78, 3.37, 3.54], "Ga11": [9.86, 8.86, 4.01], "Ga15": [8.94, 8.34, 6.99], "In23": [0.59, 10.49, 8.7], "In25": [3.13, 1.12, 1.31], "In30": [10.42, 2.39, 8.83], "O34": [-0.49, -0.3, 3.15], "O36": [9.5, 7.54, 11.14], "O37": [9.96, 6.89, 6.74], "O38": [8.86, 4.36, 4.79], "O42": [2.64, 4.92, 2.89], "O45": [9.13, 9.32, 8.57], "O46": [8.77, 7.39, 3.76], "O50": [0.22, 2.99, 2.73], "O52": [8.77, 1.52, 7.93], "O53": [-0.14, 6.03, 2.12], "O54": [9.45, 4.12, 9.77], "O55": [0.48, 5.72, 4.92], "O57": [9.76, 1.77, 5.02], "O59": [9.35, 9.56, 5.66], "O61": [3.85, 3.2, 0.2], "O66": [0.06, 0.98, 7.28], "O68": [7.93, 10.13, 0.23], "O76": [-0.09, 10.07, 10.6], "O78": [1.02, 1.73, 9.5], "O82": [0.39, 8.4, 4.27], "O87": [4.85, 0.66, 0.02], "O88": [1.2, 4.43, 0.11], "Zn90": [9.69, 5.58, 3.5], "Zn91": [2.18, 3.24, 9.64], "Zn92": [7.21, 9.71, 8.81], "Zn93": [10.51, 3.54, 5.45], "Zn94": [0.67, 1.19, 0.73], "Zn95": [2.88, 4.85, 0.94], "Zn100": [1.15, 10.09, 3.48], "Zn103": [0.47, 7.49, 6.02]}}, {"charge": "−1", "unpaired_electrons": 1, "carriers": "some spread over the cell", "O_atoms_that_moved_over_1.2_angstrom_and_may_have_moved_the_defect": 3, "shortest_new_or_shortened_unbridged_contacts_between_the_films_cations": ["In25–Zn94 at 2.52 Å"], "atoms_with_most_spin": [{"atom": "In26", "spin": 0.03, "from_where_the_vacancy_was_made_angstrom": 6.9, "bonds": "O at 2.02, O at 2.09, O at 2.10, O at 2.14, O at 2.36 Å"}], "unpaired_electrons_tried_in_either_method": [1], "starts": {"HSE06": 4, "r²SCAN": 35}, "largest_force_ev_per_angstrom": 0.011, "relaxed_positions_of_atoms_that_moved_over_0.15_angstrom": {"Ga1": [0.18, 7.23, 0.7], "Ga6": [9.4, 9.21, 10.43], "Ga9": [9.54, 0.54, 6.38], "Ga10": [1.78, 3.37, 3.54], "Ga11": [9.87, 8.85, 4.0], "Ga15": [8.94, 8.33, 6.99], "In23": [0.58, 10.48, 8.7], "In25": [3.13, 1.12, 1.32], "In30": [10.41, 2.38, 8.83], "O34": [-0.48, -0.3, 3.15], "O36": [9.5, 7.55, 11.15], "O37": [9.96, 6.88, 6.73], "O38": [8.85, 4.35, 4.79], "O42": [2.64, 4.92, 2.89], "O45": [9.14, 9.31, 8.56], "O46": [8.78, 7.38, 3.75], "O50": [0.21, 3.0, 2.73], "O52": [8.77, 1.51, 7.94], "O53": [-0.13, 6.03, 2.12], "O54": [9.45, 4.11, 9.78], "O55": [0.47, 5.71, 4.91], "O57": [9.77, 1.76, 5.02], "O59": [9.35, 9.55, 5.65], "O61": [3.85, 3.21, 0.2], "O66": [0.06, 0.97, 7.28], "O68": [7.93, 10.13, 0.22], "O76": [-0.09, 10.07, 10.6], "O78": [1.02, 1.72, 9.48], "O82": [0.4, 8.41, 4.27], "O87": [4.85, 0.66, 0.03], "O88": [1.2, 4.43, 0.11], "Zn90": [9.71, 5.57, 3.51], "Zn91": [2.18, 3.24, 9.65], "Zn92": [7.21, 9.71, 8.8], "Zn93": [10.5, 3.54, 5.46], "Zn94": [0.68, 1.18, 0.72], "Zn95": [2.88, 4.85, 0.94], "Zn100": [1.15, 10.09, 3.48], "Zn103": [0.47, 7.48, 6.02]}}, {"charge": "−2", "unpaired_electrons": 0, "carriers": "some spread over the cell", "O_atoms_that_moved_over_1.2_angstrom_and_may_have_moved_the_defect": 3, "shortest_new_or_shortened_unbridged_contacts_between_the_films_cations": ["In25–Zn94 at 2.51 Å"], "unpaired_electrons_tried_in_either_method": [0], "starts": {"HSE06": 1, "r²SCAN": 33}, "largest_force_ev_per_angstrom": 0.02, "relaxed_positions_of_atoms_that_moved_over_0.15_angstrom": {"Ga1": [0.19, 7.24, 0.71], "Ga6": [9.4, 9.21, 10.42], "Ga9": [9.55, 0.53, 6.39], "Ga10": [1.78, 3.4, 3.56], "Ga11": [9.89, 8.86, 3.99], "Ga15": [8.94, 8.32, 6.97], "In22": [4.69, 4.3, 3.64], "In23": [0.58, 10.47, 8.7], "In25": [3.12, 1.14, 1.33], "In30": [10.41, 2.38, 8.84], "O33": [6.16, 5.86, 4.48], "O34": [-0.47, -0.29, 3.15], "O36": [9.5, 7.55, 11.17], "O37": [9.97, 6.87, 6.72], "O38": [8.84, 4.36, 4.78], "O42": [2.65, 4.94, 2.89], "O45": [9.14, 9.29, 8.55], "O46": [8.82, 7.37, 3.73], "O50": [0.21, 3.03, 2.76], "O52": [8.77, 1.49, 7.96], "O53": [-0.1, 6.04, 2.12], "O54": [9.45, 4.11, 9.79], "O55": [0.49, 5.72, 4.9], "O57": [9.77, 1.76, 5.03], "O59": [9.36, 9.55, 5.65], "O61": [3.86, 3.22, 0.22], "O64": [6.04, 8.61, 4.17], "O66": [0.06, 0.96, 7.28], "O68": [7.93, 10.14, 0.22], "O76": [-0.1, 10.06, 10.6], "O78": [1.02, 1.72, 9.47], "O82": [0.43, 8.42, 4.27], "O87": [4.84, 0.67, 0.03], "O88": [1.21, 4.43, 0.12], "Zn90": [9.75, 5.57, 3.52], "Zn91": [2.18, 3.23, 9.67], "Zn92": [7.21, 9.71, 8.79], "Zn93": [10.49, 3.54, 5.46], "Zn94": [0.68, 1.17, 0.72], "Zn95": [2.88, 4.86, 0.95], "Zn103": [0.48, 7.48, 6.02]}}]}